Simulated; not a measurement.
{"formula": "U2N2Te", "space_group": "I4/mmm", "property": "a calculation that gave no result", "of": {"calculation": "the Raman spectrum"}, "method": {"name": "the Raman spectrum, for the crystal as relaxed in r²SCAN", "program": "dft"}, "notes": ["The remaining notes are on the crystal's structure and ground state.", "A partly filled 5f shell has several states in r²SCAN, and a calculation can end in one that is up to 0.1 eV per atom above the lowest, with another gap and another ranking of the magnetic orders. In our tests, r²SCAN's volumes for metals with moments on uranium ran from 4% too small to 7% too large. In our tests against measurement, r²SCAN bound U₂N₃ too strongly, by 0.12 to 0.15 eV per atom, though it had UN's formation energy right.", "DFT can miss strong correlation in the 5f bands of uranium, so the real states at the Fermi level may be quite different.", "r²SCAN can give a metal moments that are too large, or that the real one lacks, and can choose the wrong order."], "caution": "The crystal's structure or ground state is in some doubt; see the notes after the results.", "structure": {"cell": {"a": 3.901, "c": 12.809}, "sites": [["U", "4e", 0, 0, 0.3398], ["N", "4d", 0, 0.5, 0.25], ["Te", "2a", 0, 0, 0]], "relaxed_in": "r²SCAN", "starting_structure": "a measured one from the Crystallography Open Database"}, "notes_on_the_results": {"notes": ["The electrons changed their state as the atoms were moved, so the forces give no frequencies.", "The remaining notes are on the crystal's structure and ground state.", "The ground state's moments on uranium are the spins alone, without the orbital moments that spin–orbit coupling brings. The real moments on uranium, and their order, may be quite different, and in many such metals they vanish.", "Spin–orbit coupling takes the ground state's density of states at the Fermi level from 0.67 to 0.40 per eV per atom. So large a change may come from a sharp peak, and is then unreliable."]}, "run_times": {"this_calculation": ["r²SCAN finite-difference Γ-point phonons with their ground state, stopped by an error (5 atoms, 972 k-points, spin-polarised): 29 min on 16 vCPUs (Intel Xeon)."], "relaxation_and_ground_state": ["r²SCAN single point, 11 runs: from 11 s (5 atoms, 512 k-points, light settings) to 60 s (10 atoms, 256 k-points, spin-polarised, light settings) on 4 vCPUs (AMD EPYC), summing to 7.4 min.", "r²SCAN single point, 6 runs (spin-polarised): from 24 s (10 atoms, 288 k-points, light settings) to 2.6 min (20 atoms, 400 k-points) on 16 vCPUs (AMD EPYC), summing to 5.7 min.", "r²SCAN relaxation (5 atoms, 400 k-points, spin-polarised, 7 steps): 83 s on 4 vCPUs (AMD EPYC).", "r²SCAN relaxation, 3 runs (spin-polarised): from 82 s (10 atoms, 200 k-points, 6 steps) to 4.4 min (20 atoms, 120 k-points, 7 steps) on 16 vCPUs (AMD EPYC), summing to 7.4 min.", "r²SCAN single point with band energies (5 atoms, 1,600 k-points, bands at 210 k-points, spin-polarised): 24 s on 16 vCPUs (AMD EPYC).", "r²SCAN single point with band energies (5 atoms, 1,600 k-points, bands at 6 k-points, spin-polarised): 52 s on 4 vCPUs (AMD EPYC).", "r²SCAN single point with density of states (5 atoms, 243 k-points, 1,944-point k-mesh for the density of states, spin-polarised): 22 s on 4 vCPUs (AMD EPYC).", "r²SCAN+SOC single point with density of states (5 atoms, 243 k-points, 1,944-point k-mesh for the density of states): 40 s on 16 vCPUs (AMD EPYC).", "Together these used 4.4 vCPU-hours."]}}